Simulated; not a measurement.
{"formula": "LiSbAt4", "space_group": "C2/m", "property": "refractive index and optical absorption", "method": {"name": "r²SCAN with spin–orbit coupling, by independent particles, with the shift that would give HSE06's gap without the coupling, and without excitons, local fields or phonons", "program": "dft", "known_error": "In our tests it missed 15 measured gaps of compounds of Tl, Pb or Bi by 0.4 eV on average, mostly too low, and eight refractive indices were 4% too high."}, "notes": ["Each transition is smeared by 0.1 eV, which limits how well an onset is placed.", "Local fields would lower the index and the absorption most for light polarised perpendicular to its layers. In our tests on four layered semiconductors, that index less the one within the layers was 0.2 to 0.6 too high, so a large birefringence may be half the real one, and a small one many times too small or of the wrong sign.", "The remaining notes are on the crystal's structure and ground state.", "Nearly all the compounds of At from which the hull is built are copies of like elements' compounds, so a missing competing phase is likelier than usual.", "Spin–orbit coupling, left out unless a result names it, is strong in At. In our r²SCAN tests it raised four astatides' formation energies by 0.2 eV per At atom, lowered KAtF₄'s by as much, and narrowed the astatides' gaps by up to 0.9 eV.", "The ground state's two gaps alone don't show whether spin–orbit coupling has inverted the bands.", "Without spin–orbit coupling, a narrow gap in r²SCAN+rVV10 of a compound of Sb, Te, Hg or Tl can be too wide as well as too narrow.", "With spin–orbit coupling a gap in r²SCAN+rVV10 is usually too narrow, unless the bands are inverted, so it needn't be nearer the real one than the gap without."], "caution": "Some of these results are doubtful; see the notes after them.", "structure": {"cell": {"a": 15.933, "b": 4.352, "c": 7.572, "beta": 117.76}, "sites": [["Li", "2a", 0, 0, 0], ["Sb", "2d", 0, 0.5, 0.5], ["At", "4i", 0.1337, 0, 0.464], ["At", "4i", 0.3763, 0, 0.0416]], "relaxed_in": "r²SCAN+rVV10", "starting_structure": "a guess, made by putting other elements into another crystal's structure, with its cell estimated from like compounds, by learned potentials and a fit to DFT's volumes"}, "values": {"refractive_index_at_long_wavelengths": 3.35, "electronic_permittivity": 11.2, "refractive_index_at_589_nm": 3.63, "refractive_index_at_589_nm_by_polarisation": {"along b": 3.13, "at 14° from a": 3.72, "at 14° from c": 4.09}, "birefringence_at_long_wavelengths": 0.41, "birefringence_at_589_nm": 0.955, "abbe_number": null, "onset_of_direct_absorption_at_1_per_μm_eV": 0.92, "onset_above_band_gap_eV": 0.26, "onset_of_direct_absorption_at_10_per_μm_eV": 1.34, "direct_absorption_at_589_nm_per_μm": 21, "efficiency_of_an_ideal_solar_cell_0.5_μm_thick_by_direct_absorption_percent": 18.1}, "ground_state": {"method": "r²SCAN+rVV10", "program": "dft", "energy_above_hull_meV_per_atom": 7, "magnetic_order": "none"}, "notes_on_the_results": {"notes": ["Every transition is moved up by 0.30 eV, which without the coupling would make the least direct gap 1.54 eV, as in HSE06. The coupling narrows r²SCAN's least direct gap by 0.76 eV, to 0.48 eV, which the shift makes 0.78 eV. It narrows r²SCAN's band gap by 0.71 eV, and the same change turns the 1.37 eV in HSE06 into 0.66 eV.", "Some polarisation reaches 1 per μm at 0.89 eV, and at 1.11 eV all of them do, a spread of 0.22 eV. The first polarisation lies along b and the last at 54° from c, 90° apart.", "Up to 8 eV, the mean ε₂, smoothed by 0.1 eV, has a peak of 16 at 2.8 eV.", "Light of 589 nm lies above the direct gap, so the index there is the real part of a complex one, which we haven't tested and which can change fast with the wavelength. The mean index rises by 0.3007 from 656 to 486 nm, for an Abbe number of 8.8, which doesn't count, since the crystal absorbs at or near those wavelengths.", "Sunlight (AM1.5G) offers 61.1 mA/cm² above the band gap of 0.66 eV, of which a film 500 nm thick on a mirror, with no reflection at its front, absorbs 51.8 by direct transitions. With only the radiative loss of a perfect absorber with that gap, a film's efficiency would be 18.1%.", "Without the coupling, by the same functional and shift, absorption would reach 1 per μm at 1.66 eV, which is 0.29 eV above its band gap of 1.37 eV; the spread between polarisations would be 0.19 eV; at 589 nm the absorption would be 12 per μm and the index 3.89; a film's efficiency would be 23.9%."]}, "run_times": {"this_property": ["r²SCAN single point, 2 runs (6 atoms): 19 s (48 k-points) and 41 s (200 k-points) on 4 vCPUs (Intel Xeon).", "r²SCAN single point with band energies, 3 runs (6 atoms, 48 k-points): from 30 s (bands at 44 k-points) to 86 s (bands at 92 k-points) on 4 vCPUs (Intel Xeon), summing to 2.5 min.", "HSE06 single point with band energies (6 atoms, 72 k-points, bands at 9 k-points): 49 s on 16 vCPUs (Intel Xeon).", "r²SCAN+SOC single point with band energies (6 atoms, 48 k-points, with a search for the band edges over many further k-points): 3.2 min on 16 vCPUs (Intel Xeon).", "r²SCAN+SOC ground state and band symmetries (6 atoms, 144 k-points): 75 s on 16 vCPUs (Intel Xeon).", "r²SCAN+SOC single point with independent-particle optics (6 atoms, 225 k-points, 1,800-point k-mesh for the optics, 80 empty bands): 37 min on 16 vCPUs (Intel Xeon).", "r²SCAN single point with independent-particle optics (6 atoms, 225 k-points, 1,800-point k-mesh for the optics, 40 empty bands): 75 s on 16 vCPUs (AMD EPYC).", "r²SCAN single point with independent-particle optics (6 atoms, 80 k-points, 40 empty bands, k·p interpolation between the k-points): 16 min on 4 vCPUs (Intel Xeon).", "Together these used 13 vCPU-hours."]}}